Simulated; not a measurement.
{"fragment": "Si2", "formula": "Si2", "face": "Ru(10-15)", "about": "Part of a survey of atoms and small clusters of C, B, Si and P, some with N or O, which a precursor or co-reactant might leave in the thermal atomic layer deposition of Ru on itself. The slab was cut from the crystal at rev-vdW-DF2's lattice (a = 2.711, c = 4.276 Å), and is 7.2 Å thick, with its lowest 50% of atoms held. It has narrow (0001) terraces, between steps of both close-packed sorts. In rev-vdW-DF2's tests of this slab with Cl, CO and an adatom, a finer k-mesh than the energies' moved an energy of adsorption by up to 0.01 eV (0.6%), a wider cell (where the site was the same) by 0.01 eV (0.6%), and more held layers by 0.13 eV (7.0%), where the percentages are of those energies' mean size.", "method": "Plane-wave PAW DFT. rev-vdW-DF2 made the structures and vibrations, from starts that learned potentials proposed, and r²SCAN+rVV10, optB88-vdW and RPBE are single points on those structures. optB88-vdW is close kin to rev-vdW-DF2, so their agreement shows little, and RPBE has no dispersion, so it binds large fragments too weakly. A star marks what is adsorbed. Each fragment is alone in its cell on a clean face, where a film that grows is crowded and rough. Energies are electronic, with no zero-point energy unless they say so. The slab is Ru80, with its lowest 40 atoms held, in a cell of 1.35 nm² by 22.5 Å, with a dipole correction. Its k-mesh is 2×2 shifted for structures and 3×3 for energies, which are extrapolated from a Gaussian smearing of 0.2 eV. Each energy had a search for lower electronic states. rev-vdW-DF2's also tested for a magnet, and the other methods have spin only where it found one. Free molecules and solids were relaxed in rev-vdW-DF2 too, in cells and meshes of their own, and each method has one cutoff for them and the slab. Atoms count as bonded within 1.22 times the sum of their covalent radii plus 0.1 Å, and hollows of different stacking aren't told apart. Wavenumbers are with the slab held still, so by the reduced mass the stretch of a bond to one of its atoms is too low, by up to about half where that atom is much the lighter.", "search": "The learned potential PET-MAD relaxed 40 starts, which were made by docking it at random sites. It then tried 16 changes to the lowest. Another learned potential relaxed 48 more starts. DFT relaxed 2 of the proposed structures.", "known_errors": ["Against 9 binding energies of H, O and small molecules on Ru, Rh and Ir, derived from measurements, the mean absolute error was 0.33 eV (29% of the mean size) in rev-vdW-DF2, 0.49 (43%) in r²SCAN+rVV10, 0.33 (29%) in optB88-vdW and 0.29 (25%) in RPBE. In rev-vdW-DF2, all of them were too strong. RPBE's error is mostly that of NH₃ and two alkanes, which it binds too weakly or not at all. In rev-vdW-DF2, 7 differences between them of over 0.2 eV (0.61 on average) were 25% off, and 100% had the right sign. So rev-vdW-DF2 missed our pass mark (0.2 eV and 25%, with differences under 50% off and 85% right in sign). Trends between faces are barely tested. No measured case had a halogen, a precursor or a large ligand, or was on Mo or a compound.", "No measured case had B, Si, P, a bare cluster or a C–C scission, and the error in an energy of formation grows with each atom.", "A random 75 early fragments were searched again, about three times as hard and from another seed. In rev-vdW-DF2 that found a state over 0.1 eV lower (3% of a mean formation energy) in 6 of them, by at most 0.8 eV. The larger ones among them had had about 50 to 65 starts on PET-MAD, where later ones have 112."], "first_starts_that_became_something_else_on_PET-MAD": {"2 Si*": 19}, "formation_energy_eV": {"reaction": "2 SiH4(g) → Si2* + 4 H2(g)", "rev-vdW-DF2": -4.37, "r²SCAN+rVV10": -4.58, "optB88-vdW": -3.98, "RPBE": -3.67, "range": "0.91 eV, 22% of their mean size (0.60 eV without RPBE)", "signs": "agree"}, "formation_energy_per_atom_eV": {"rev-vdW-DF2": -2.18, "r²SCAN+rVV10": -2.29, "optB88-vdW": -1.99, "RPBE": -1.83}, "in_rev-vdW-DF2": {"bonded": "Si to 5 Ru (×2)", "bonds_to_the_slab_Å": {"Si1–Ru(s)": [2.41, 2.49, 2.53, 2.57, 2.59], "Si2–Ru(s)": [2.41, 2.49, 2.53, 2.57, 2.59]}, "own_bonds_Å": {"Si1–Si2": 2.87}, "bader_charge_e": 0.58, "bader_charges_e": {"Si1": 0.29, "Si2": 0.29}, "work_function_eV": {"clean": 4.87, "with_it": 4.96}, "d_band_centre_of_the_bonded_atoms_when_clean_eV": -1.45, "largest_move_of_a_slab_atom_Å": 0.12, "wavenumbers_cm-1": "199 212 215 233 281 283", "poses_and_their_eV_above_it_on_the_structures_mesh": [["Si to 5 Ru (×2)", 0.0], ["Si to 3 Ru; Si to 5 Ru", 1.4]], "structure_Å": "Si1 0.00 0.00 0.45; Si2 -0.31 2.86 0.45; Ru(s) 0.01 -1.34 -1.55; Ru(s) -0.29 1.41 -1.58; Ru(s) -2.34 -0.18 -0.65; Ru(s) 2.23 -1.05 -0.10; Ru(s) 1.90 1.65 -0.07; Ru(s) -0.58 4.17 -1.55; Ru(s) -2.63 2.54 -0.65; Ru(s) 1.65 4.36 -0.10"}, "doubts": ["Some of these results are doubtful; see the notes after them."], "notes_on_the_results": {"doubts": ["It has Si and Si 2.87 Å apart, well beyond a single bond, so they're neighbours with at most a weak bond, and parting them may be no more than a hop."]}, "run_times": ["a search for a fragment's poses with the learned potential PET-MAD (82 atoms): 124 s on 16 vCPUs (AMD EPYC).", "relaxations with a learned potential, and not DFT (82 atoms): 7 s on one shared H100.", "rev-vdW-DF2 relaxation of a slab, 3 runs (80 to 82 atoms): 45 to 184 s each on 16 vCPUs (AMD EPYC, Intel Xeon).", "rev-vdW-DF2 single point on a slab, with a search for lower electronic states, 3 runs (80 to 82 atoms): 29 to 407 s each on 16 vCPUs (AMD EPYC).", "r²SCAN+rVV10 single point on a slab, with a search for lower electronic states, 2 runs (80 to 82 atoms): 156 to 264 s each on 16 vCPUs (AMD EPYC).", "optB88-vdW single point on a slab, with a search for lower electronic states, 2 runs (80 to 82 atoms): 54 to 123 s each on 16 vCPUs (AMD EPYC, Intel Xeon).", "RPBE single point on a slab, with a search for lower electronic states, 2 runs (80 to 82 atoms): 37 to 46 s each on 16 vCPUs (AMD EPYC).", "rev-vdW-DF2 force constants of an adsorbate by finite differences in the DFT code (82 atoms): 255 s on 16 vCPUs (AMD EPYC)."]}